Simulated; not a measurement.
{"formula": "Ti2NiPtCu2Al2", "space_group": "P-4m2", "property": "orbital make-up of the electronic states", "method": {"name": "r²SCAN, with Löwdin's projections of the states", "program": "our DFT code", "known_error": "In our tests on 61 crystals, our DFT code and VASP agreed within 0.05 eV on a centre and 1 point on a share nine times in ten, but another choice of orbitals often changes a share by 10 to 60% of itself, and typically moves a centre by 0.1 eV, or by 0.3 for an early metal's d and 0.7 for a metal's p."}, "notes": ["Our DFT code projects the states on free atoms' orbitals, made orthogonal by Löwdin's method, and our own script averages over energy, so counts and shares are approximate.", "A shell's centre is the mean energy of the middle 80% of its filled states, over all its element's atoms, and its marks are the means around their 10% and 90% points. Its count includes its share of the bonds, so a formally empty shell has one too.", "Energies are from the Fermi level, and states are counted down to −12 eV, or −17 for Ti 3d and Al 3p. A shell may have gaps between its marks, so its centre is a mean and needn't be a level. Weight in a distant band can pull a mark far out, and the centre too.", "Densities of states are of both spins, and are converged to about 5%, except beside narrow peaks and in dips. Those at the Fermi level are averaged over about 0.1 eV, so beside a steep edge they take in its tail.", "The rest of the states lies in shells that aren't named, such as most elements' outer s, or in no orbital, as between the atoms. Most metals' empty p shells aren't projected on, so their neighbours' counts and shares take in part of that weight.", "These states are calculated without spin–orbit coupling, which would split Pt 5d."], "values": {"filled_shells": {"Ti 3d": {"electrons_per_atom": 3.0, "centre_eV": -2.26, "lower_mark_eV": -5.4, "upper_mark_eV": -0.2}, "Ni 3d": {"electrons_per_atom": 8.8, "centre_eV": -2.27, "lower_mark_eV": -3.4, "upper_mark_eV": -1.1}, "Pt 5d": {"electrons_per_atom": 8.9, "centre_eV": -4.4, "lower_mark_eV": -5.9, "upper_mark_eV": -2.4}, "Cu 3d": {"electrons_per_atom": 9.7, "centre_eV": -3.52, "lower_mark_eV": -4.6, "upper_mark_eV": -2.2}, "Al 3p": {"electrons_per_atom": 2.8, "centre_eV": -3.56, "lower_mark_eV": -6.6, "upper_mark_eV": -0.7}}, "states_at_the_fermi_level_per_eV_per_atom": 0.41, "mean_states_per_eV_per_atom_in_ranges_from_the_fermi_level": {"−1.5 to 0 eV": 0.63, "−0.3 to 0 eV": 0.64, "0 to 0.3 eV": 0.24, "0 to 1.5 eV": 0.71}, "shares_at_the_fermi_level_percent": {"Ti 3d": 53, "Al 3p": 14, "Cu 3d": 10, "Ni 3d": 10, "Pt 5d": 6, "the rest": 8}, "states_at_the_fermi_level_per_eV_per_atom_of_its_element": {"Ti 3d": 0.87, "Ni 3d": 0.32, "Pt 5d": 0.19, "Cu 3d": 0.16, "Al 3p": 0.22}}, "structure": {"cell": {"a": 4.224, "c": 6.095}, "sites": [["Ti", "2g", 0, 0.5, 0.2377], ["Ni", "1a", 0, 0, 0], ["Pt", "1c", 0.5, 0.5, 0.5], ["Cu", "1b", 0.5, 0.5, 0], ["Cu", "1d", 0, 0, 0.5], ["Al", "2g", 0, 0.5, 0.7588]], "relaxed_in": "r²SCAN", "starting_structure": "a calculated one from the Open Quantum Materials Database"}, "ground_state": {"method": "r²SCAN", "program": "our DFT code", "energy_above_hull_meV_per_atom": 6, "magnetic_order": "none"}, "notes_on_the_results": {"notes": ["Within 1.5 eV of the Fermi level the density of states, per eV and atom and averaged over about 0.1 eV, is highest (1.85) at +1.30 eV. Within 1.5 eV of the Fermi level it is lowest (0.20) at +0.25 eV."]}, "run_times": {"this_property": ["Our DFT code, r²SCAN single point with density of states (8 atoms, 486 k-points, 2,816-point k-mesh for the density of states): 23 s on 16 vCPUs (AMD EPYC)."]}}